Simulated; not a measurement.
{"formula": "Zr2Ir5AlB2", "space_group": "P4/mbm", "property": "plasma frequency and Fermi velocity", "method": {"name": "r²SCAN", "program": "The DFT code and BoltzTraP2 26.3.1", "known_error": "In our tests on 28 metals, its plasma frequencies missed the measured ones by 13% in the median and were mostly too high, most of all in the magnets Fe and FeSn, at 1.7 and 2.6 times the measured."}, "notes": ["BoltzTraP2 interpolated the bands from 90 irreducible k-points. The sums over the Fermi surface are at 300 K, without spin–orbit coupling. The plasma frequency is Drude's, unscreened. All electrons are taken to have one mean free path λ, which isn't calculated. Correlations that make electrons heavier are left out."], "caution": "Some of these results are doubtful; see the notes after them.", "values": {"plasma_frequency_eV": 4.33, "rms_fermi_velocity_1e5_m_per_s": 5.6, "resistivity_times_mean_free_path_1e-16_ohm_m2": 15.6, "lowest_plasma_frequency_eV": 1.56, "highest_plasma_frequency_eV": 7.16, "resistivity_times_mean_free_path_along_best_axis_1e-16_ohm_m2": 5.75, "resistivity_times_mean_free_path_along_worst_axis_1e-16_ohm_m2": 106}, "structure": {"cell": {"a": 9.231, "c": 3.217}, "sites": [["Zr", "4g", 0.1766, 0.6766, 0], ["Ir", "2c", 0, 0.5, 0.5], ["Ir", "8j", 0.07, 0.2162, 0.5], ["Al", "2a", 0, 0, 0], ["B", "4g", 0.3775, 0.8775, 0]], "relaxed_in": "r²SCAN", "starting_structure": "a calculated one from the Alexandria database"}, "ground_state": {"method": "r²SCAN", "program": "dft", "energy_above_hull_meV_per_atom": 53, "magnetic_order": "none"}, "notes_on_the_results": {"notes": ["The plasma frequency is 1.56 eV in the ab plane and 7.16 along c, with a root mean square of 4.33. On their own k-mesh, these sums have 0.31 states per eV and atom at the Fermi level.", "The resistivity times λ is 106 × 10⁻¹⁶ Ω m² in the ab plane and 5.75 along c, with a harmonic mean of 15.6.", "Its free electrons move almost only along one direction. Such a metal often opens a gap by a Peierls distortion, which needs a larger cell or less symmetry than the relaxation allows."]}, "run_times": {"this_property": ["r²SCAN single point with band energies, 3 runs (20 atoms, 162 k-points): from 19 s (bands at 40 k-points) to 50 s (bands at 320 k-points) on 16 vCPUs (Intel Xeon), summing to 93 s.", "BoltzTraP2, band interpolation and Boltzmann transport, 2 runs (20 atoms, 10 bands): 3 s (40 irreducible k-points) and 3 s (90 irreducible k-points) on 4 vCPUs (AMD EPYC).", "Together these used 25 vCPU-minutes."]}}